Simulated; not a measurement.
{"material": "amorphous La₀.₉Ti₀.₁O₁.₅₅ on monolayer WSe₂", "family": "amorphous insulators on monolayer channels", "design": {"channel": "WSe2", "host": "La", "guest": "Ti", "share": 0.1, "nitrogen": 0}, "what": "one periodic stack of amorphous La₀.₉Ti₀.₁O₁.₅₅ and monolayer WSe₂, with two interfaces", "formula": "La38Ti4W12H8O69Se24", "method": "A stack is periodic, with one perfect trigonal prismatic sheet of 12 formula units between the two faces of a film of the insulator. The film was melted and quenched alone by the learned potential PET-MAD, with every mass set to 25 u, and four hydrogens on each face, which extra anions balance (two H₂O in an oxide). Restraints kept it within 21 Å, the anions apart, and each hydrogen on an anion near its face. That potential, with D3's dispersion, laid the sheet on the film and set the stack's height. Then r²SCAN+rVV10 relaxed its atoms for up to about eight steps at Γ, and r²SCAN at one other k-point lined up the sheet and the film's middle by the potentials at their atoms. The insulator's edges are medians over 6 cells of the glass alone, which PET-MAD quenched and r²SCAN relaxed. They are from PBE0 with 1/ε∞ of exact exchange, in one snapshot of PET-MAD's zero-point and 300 K vibrations. The sheet is cut from the 2H crystal, as r²SCAN+rVV10 relaxes that. Its edges are the free sheet's in HSE06, each moved as spin–orbit coupling moves r²SCAN's. The code is our DFT code, but for the crystal, the spin–orbit shifts and the glass's ε∞, which are VASP's.", "check_against_measurements": {"summary": "This method failed its check, against 20 barriers for holes by photoemission on MoS₂ and WS₂ of one or more layers. A change of insulator was 1.31 eV off (root mean square), where 0.5 was allowed and predicting no change gives 1.28. The values were 1.0 eV off, and the worst, one each of TiO₂ and ZnO, 2.5 eV. Three changes of channel on silica were 0.95 eV off, against 0.57. Six conduction edges by internal photoemission were from 0.4 eV too low to 1.4 eV too high. These figures are from before hydrogen was tethered to the anions in the melt. The channel's gap, which the barrier for electrons subtracts, is unchecked, as are the density, the permittivity and the bonds.", "properties": {}}, "caveats": ["The barriers rest on the dipoles of the film's faces, which the potential and the assumed amount of hydrogen set, and the standard errors leave that out. The potential feels no long-range field, and nothing keeps a film unpolarised. So a stack's barriers are for the film's middle, between faces whose own can differ by 2 eV. An insulator that is grown on a sheet may meet it quite differently, and its screening of the sheet's gap isn't included.", "A stack has a gap if r²SCAN gives it over 0.3 eV at its one k-point. The others are averaged in, and the mean is unsound if they are the majority.", "By our own rule, a cell is partly crystallised if its cations' strongest Bragg peak is over half a perfect crystal's. Glassy ones have 0.15 to 0.4 of it, and some lie between.", "The hybrid's gaps of these glasses can miss those of real films by about 2 eV either way. Silica's is 9.9 eV against a measured 8.9 (Afanas'ev and Stesmans, 2000).", "The quick quench leaves defects in some films, such as molecules of water, or silicon with under four anions."], "this_stack": {"electron_barrier_ev": 3.301, "hole_barrier_ev": 0.049, "r2scan_gap_at_one_k_point_ev": 1.043}, "mean_of_all_stacks": {"electron_barrier_ev": 3.051, "hole_barrier_ev": 0.302, "percent_with_a_gap": 100.0}, "partly_crystallised": false, "strongest_bragg_peak_of_the_cations": 0.289, "closest_pair_across_without_hydrogen": {"atoms": "Se–O", "angstrom": 2.97}, "hydrogens_on_no_anion": 0, "oxygens_with_two_or_more_hydrogens": 0, "quench_ps": 15.6, "structure_from_learned_potential": {"lattice_angstrom": [[11.424, 0.0, 0.0], [-5.712, 9.894, 0.0], [0.0, 0.0, 24.43]], "sites_fractional": [["W", 0.1462, 0.6441, 0.0663], ["Se", 0.8134, 0.3102, 0.9964], ["Se", 0.8109, 0.3081, 0.1338], ["W", 0.3114, 0.9756, 0.0651], ["Se", 0.9779, 0.6403, 0.9986], ["Se", 0.9775, 0.6425, 0.1338], ["W", 0.1448, 0.1444, 0.065], ["Se", 0.8131, 0.8098, 0.9965], ["Se", 0.8128, 0.8103, 0.132], ["W", 0.3134, 0.4776, 0.0654], ["Se", 0.9801, 0.1446, 0.9961], ["Se", 0.9779, 0.1418, 0.1335], ["W", 0.4792, 0.8105, 0.0646], ["Se", 0.1459, 0.477, 0.9982], ["Se", 0.1443, 0.4752, 0.1328], ["W", 0.4796, 0.3114, 0.0649], ["Se", 0.1454, 0.9778, 0.9973], ["Se", 0.144, 0.9757, 0.1319], ["W", 0.6465, 0.6425, 0.0645], ["Se", 0.3124, 0.3111, 0.9973], ["Se", 0.313, 0.3107, 0.1332], ["W", 0.8139, 0.9777, 0.064], ["Se", 0.4788, 0.6428, 0.9971], ["Se", 0.4818, 0.6456, 0.1325], ["W", 0.6471, 0.1439, 0.0644], ["Se", 0.3107, 0.8088, 0.9969], ["Se", 0.3144, 0.8109, 0.1337], ["W", 0.811, 0.474, 0.0657], ["Se", 0.4781, 0.1429, 0.9972], ["Se", 0.4794, 0.1436, 0.1316], ["W", 0.979, 0.8091, 0.0647], ["Se", 0.6467, 0.4759, 0.997], ["Se", 0.6455, 0.4766, 0.1336], ["W", 0.9773, 0.308, 0.0653], ["Se", 0.646, 0.9768, 0.9961], ["Se", 0.6474, 0.9768, 0.1318], ["O", 0.1974, 0.4604, 0.6768], ["O", 0.3177, 0.1721, 0.6489], ["O", 0.059, 0.4068, 0.8699], ["La", 0.2778, 0.9823, 0.8617], ["O", 0.1245, 0.4767, 0.5629], ["O", 0.2778, 0.1097, 0.2459], ["La", 0.2872, 0.0308, 0.4186], ["La", 0.9647, 0.0186, 0.4071], ["O", 0.6266, 0.6247, 0.8745], ["O", 0.1934, 0.7567, 0.5534], ["La", 0.8582, 0.7671, 0.8554], ["O", 0.0068, 0.1847, 0.8195], ["O", 0.4361, 0.7932, 0.293], ["O", 0.8135, 0.0343, 0.5019], ["O", 0.9717, 0.5423, 0.3901], ["La", 0.5245, 0.7512, 0.8615], ["La", 0.1204, 0.4074, 0.7673], ["O", 0.743, 0.8925, 0.8314], ["O", 0.6766, 0.3476, 0.5675], ["O", 0.3275, 0.7968, 0.8527], ["La", 0.4862, 0.3988, 0.8632], ["O", 0.4518, 0.0909, 0.3434], ["O", 0.6634, 0.9926, 0.6829], ["O", 0.0544, 0.8958, 0.4547], ["O", 0.6338, 0.2525, 0.7167], ["O", 0.823, 0.7837, 0.548], ["O", 0.1815, 0.3272, 0.2951], ["O", 0.5682, 0.9095, 0.4461], ["La", 0.0287, 0.2469, 0.5304], ["O", 0.5119, 0.1956, 0.8544], ["O", 0.8445, 0.3091, 0.3092], ["O", 0.3907, 0.2745, 0.407], ["Ti", 0.5176, 0.9108, 0.6379], ["La", 0.3733, 0.2908, 0.3144], ["La", 0.1427, 0.2275, 0.6544], ["La", 0.1216, 0.5887, 0.4852], ["La", 0.3779, 0.721, 0.3862], ["La", 0.7465, 0.5894, 0.5993], ["O", 0.1491, 0.0303, 0.3499], ["O", 0.7916, 0.1206, 0.3905], ["O", 0.8945, 0.2941, 0.7443], ["O", 0.7749, 0.7619, 0.6683], ["La", 0.6607, 0.2866, 0.3715], ["O", 0.3385, 0.5, 0.8492], ["O", 0.572, 0.8367, 0.5849], ["O", 0.3799, 0.6682, 0.5076], ["O", 0.9012, 0.5635, 0.5198], ["Ti", 0.7129, 0.0796, 0.4573], ["La", 0.6336, 0.7529, 0.4891], ["La", 0.9733, 0.579, 0.297], ["O", 0.7057, 0.4386, 0.4458], ["O", 0.3141, 0.0502, 0.518], ["O", 0.9555, 0.0355, 0.703], ["O", 0.5572, 0.4236, 0.7755], ["La", 0.099, 0.622, 0.8751], ["La", 0.0822, 0.8911, 0.5514], ["O", 0.5991, 0.0943, 0.2385], ["O", 0.0456, 0.0607, 0.5839], ["O", 0.2178, 0.5066, 0.4214], ["La", 0.8112, 0.0588, 0.7629], ["Ti", 0.771, 0.3829, 0.5009], ["O", 0.2664, 0.1871, 0.858], ["La", 0.5998, 0.6236, 0.7289], ["O", 0.0986, 0.6067, 0.7757], ["O", 0.4507, 0.5179, 0.2837], ["La", 0.8919, 0.6738, 0.4302], ["La", 0.4272, 0.2437, 0.5691], ["La", 0.8187, 0.9503, 0.6114], ["O", 0.5034, 0.6146, 0.4066], ["La", 0.3667, 0.9483, 0.269], ["La", 0.0247, 0.925, 0.276], ["O", 0.8439, 0.5214, 0.8594], ["O", 0.2761, 0.8157, 0.4362], ["O", 0.9538, 0.0864, 0.3126], ["O", 0.529, 0.5095, 0.6481], ["La", 0.7504, 0.2468, 0.642], ["La", 0.035, 0.3551, 0.3694], ["O", 0.8623, 0.4851, 0.6633], ["O", 0.1004, 0.2325, 0.4401], ["O", 0.3108, 0.978, 0.7679], ["O", 0.2727, 0.3322, 0.5576], ["La", 0.6524, 0.6454, 0.3318], ["Ti", 0.1327, 0.1397, 0.8077], ["La", 0.4225, 0.2016, 0.7328], ["O", 0.828, 0.6762, 0.7679], ["O", 0.6251, 0.1722, 0.4734], ["La", 0.3201, 0.7832, 0.7545], ["O", 0.8939, 0.7194, 0.3274], ["La", 0.8053, 0.4489, 0.7581], ["O", 0.2234, 0.2465, 0.7491], ["La", 0.7537, 0.0653, 0.2958], ["O", 0.0729, 0.8014, 0.8873], ["O", 0.1645, 0.5614, 0.3139], ["O", 0.9118, 0.1953, 0.6153], ["O", 0.6232, 0.4265, 0.3222], ["O", 0.5136, 0.0489, 0.6051], ["O", 0.8947, 0.3284, 0.4815], ["La", 0.3049, 0.5668, 0.2524], ["La", 0.3783, 0.5587, 0.5913], ["La", 0.097, 0.6025, 0.6311], ["O", 0.777, 0.7927, 0.4125], ["O", 0.1345, 0.7996, 0.2633], ["O", 0.0557, 0.958, 0.8043], ["La", 0.9876, 0.8474, 0.7129], ["O", 0.7509, 0.8469, 0.2661], ["La", 0.3556, 0.4224, 0.4581], ["O", 0.351, 0.7707, 0.6581], ["O", 0.4854, 0.728, 0.7697], ["O", 0.5415, 0.5385, 0.5306], ["La", 0.4078, 0.8954, 0.5196], ["O", 0.0251, 0.7656, 0.6352], ["H", 0.6356, 0.1871, 0.2278], ["H", 0.701, 0.8086, 0.2328], ["H", 0.1029, 0.2359, 0.2908], ["H", 0.2885, 0.1428, 0.2089], ["H", 0.257, 0.4568, 0.8714], ["H", 0.8082, 0.4613, 0.8903], ["H", 0.5926, 0.1903, 0.8589], ["H", 0.0212, 0.3095, 0.87]]}, "structure_after_r2scan": {"lattice_angstrom": [[11.424, 0.0, 0.0], [-5.712, 9.894, 0.0], [0.0, 0.0, 24.43]], "sites_fractional": [["W", 0.1289, 0.6317, 0.0663], ["Se", 0.7965, 0.2976, 0.9954], ["Se", 0.7938, 0.295, 0.1332], ["W", 0.2946, 0.9646, 0.0648], ["Se", 0.9614, 0.6287, 0.9975], ["Se", 0.9604, 0.6304, 0.1339], ["W", 0.1289, 0.1317, 0.0644], ["Se", 0.7968, 0.797, 0.995], ["Se", 0.7959, 0.7975, 0.1318], ["W", 0.2964, 0.4658, 0.0652], ["Se", 0.9636, 0.1327, 0.9953], ["Se", 0.9607, 0.1293, 0.1328], ["W", 0.4631, 0.7987, 0.0639], ["Se", 0.13, 0.4658, 0.9977], ["Se", 0.1276, 0.4633, 0.1338], ["W", 0.4618, 0.2978, 0.0642], ["Se", 0.1289, 0.9656, 0.9959], ["Se", 0.127, 0.9635, 0.1327], ["W", 0.6306, 0.6303, 0.0634], ["Se", 0.295, 0.2994, 0.9961], ["Se", 0.296, 0.2988, 0.1328], ["W", 0.7963, 0.964, 0.0631], ["Se", 0.4622, 0.6303, 0.9961], ["Se", 0.4667, 0.6342, 0.1319], ["W", 0.6293, 0.1304, 0.0636], ["Se", 0.2937, 0.7972, 0.9967], ["Se", 0.298, 0.7993, 0.1338], ["W", 0.7946, 0.4618, 0.065], ["Se", 0.4609, 0.1302, 0.9958], ["Se", 0.4642, 0.1318, 0.1319], ["W", 0.9629, 0.7975, 0.0641], ["Se", 0.6296, 0.4629, 0.9956], ["Se", 0.6283, 0.4639, 0.133], ["W", 0.9614, 0.2971, 0.0646], ["Se", 0.6291, 0.964, 0.9946], ["Se", 0.6305, 0.9644, 0.1318], ["O", 0.1976, 0.4641, 0.6826], ["O", 0.3233, 0.1799, 0.6507], ["O", 0.043, 0.3939, 0.8787], ["La", 0.2697, 0.9735, 0.8593], ["O", 0.1399, 0.4847, 0.5631], ["O", 0.2894, 0.1151, 0.2417], ["La", 0.299, 0.0431, 0.4191], ["La", 0.975, 0.0254, 0.4067], ["O", 0.6178, 0.6169, 0.882], ["O", 0.2078, 0.7663, 0.554], ["La", 0.8504, 0.7571, 0.8555], ["O", 0.0026, 0.1802, 0.8238], ["O", 0.4452, 0.7964, 0.2904], ["O", 0.8277, 0.0403, 0.4985], ["O", 0.9697, 0.5401, 0.3878], ["La", 0.5177, 0.7458, 0.8614], ["La", 0.121, 0.4034, 0.7707], ["O", 0.7382, 0.8827, 0.8321], ["O", 0.6859, 0.3535, 0.5683], ["O", 0.3223, 0.7907, 0.8543], ["La", 0.4725, 0.3931, 0.8604], ["O", 0.467, 0.105, 0.3407], ["O", 0.6675, 0.9918, 0.6831], ["O", 0.0651, 0.9054, 0.4542], ["O", 0.6385, 0.2517, 0.7202], ["O", 0.8332, 0.7911, 0.5468], ["O", 0.1975, 0.3368, 0.2957], ["O", 0.581, 0.9212, 0.4451], ["La", 0.0404, 0.2527, 0.5303], ["O", 0.5014, 0.1901, 0.856], ["O", 0.8527, 0.318, 0.3035], ["O", 0.4057, 0.2858, 0.4039], ["Ti", 0.5215, 0.9143, 0.6384], ["La", 0.3908, 0.2992, 0.3118], ["La", 0.1483, 0.2321, 0.6571], ["La", 0.1342, 0.5982, 0.4861], ["La", 0.3886, 0.7296, 0.3868], ["La", 0.7538, 0.5949, 0.5975], ["O", 0.1634, 0.0357, 0.3472], ["O", 0.7997, 0.1359, 0.3883], ["O", 0.8973, 0.2903, 0.7463], ["O", 0.7791, 0.7655, 0.6675], ["La", 0.6766, 0.3003, 0.3734], ["O", 0.3226, 0.4957, 0.8549], ["O", 0.5772, 0.8454, 0.5836], ["O", 0.3917, 0.6766, 0.5037], ["O", 0.9135, 0.5693, 0.5218], ["Ti", 0.7266, 0.0907, 0.4564], ["La", 0.6454, 0.7624, 0.4875], ["La", 0.9759, 0.5831, 0.2961], ["O", 0.7181, 0.4477, 0.4479], ["O", 0.3248, 0.062, 0.5178], ["O", 0.9601, 0.0422, 0.7055], ["O", 0.5526, 0.4233, 0.7762], ["La", 0.0935, 0.6146, 0.8762], ["La", 0.0938, 0.8999, 0.5522], ["O", 0.6027, 0.0977, 0.2316], ["O", 0.0545, 0.0674, 0.5861], ["O", 0.2267, 0.515, 0.42], ["La", 0.8094, 0.0584, 0.764], ["Ti", 0.7823, 0.3879, 0.5022], ["O", 0.2532, 0.1786, 0.8669], ["La", 0.6019, 0.6243, 0.7265], ["O", 0.0901, 0.5983, 0.7804], ["O", 0.4688, 0.5247, 0.2756], ["La", 0.9021, 0.6808, 0.4308], ["La", 0.4362, 0.2544, 0.5705], ["La", 0.8253, 0.9564, 0.6108], ["O", 0.5125, 0.6203, 0.4026], ["La", 0.3724, 0.952, 0.2714], ["La", 0.0351, 0.9344, 0.2753], ["O", 0.8399, 0.5176, 0.8613], ["O", 0.287, 0.8271, 0.4352], ["O", 0.9686, 0.1026, 0.3117], ["O", 0.5335, 0.5093, 0.6471], ["La", 0.7546, 0.2496, 0.6431], ["La", 0.0426, 0.3625, 0.37], ["O", 0.8687, 0.4882, 0.6653], ["O", 0.1126, 0.2389, 0.4397], ["O", 0.3087, 0.9693, 0.7669], ["O", 0.2827, 0.3397, 0.5574], ["La", 0.6655, 0.6564, 0.3294], ["Ti", 0.1284, 0.1347, 0.8127], ["La", 0.425, 0.199, 0.7328], ["O", 0.8275, 0.6753, 0.7685], ["O", 0.637, 0.1813, 0.4744], ["La", 0.3115, 0.7705, 0.7536], ["O", 0.9075, 0.7324, 0.3258], ["La", 0.8115, 0.4506, 0.7586], ["O", 0.2271, 0.2438, 0.7556], ["La", 0.7691, 0.0823, 0.2934], ["O", 0.0673, 0.7947, 0.8948], ["O", 0.1698, 0.5702, 0.3128], ["O", 0.915, 0.2008, 0.6138], ["O", 0.6446, 0.4415, 0.3208], ["O", 0.5184, 0.055, 0.6074], ["O", 0.907, 0.3356, 0.4803], ["La", 0.3131, 0.5706, 0.2541], ["La", 0.3878, 0.5667, 0.5891], ["La", 0.1012, 0.6048, 0.6304], ["O", 0.788, 0.7987, 0.411], ["O", 0.1398, 0.8047, 0.255], ["O", 0.0589, 0.9526, 0.8079], ["La", 0.9887, 0.8497, 0.7132], ["O", 0.7651, 0.8624, 0.2625], ["La", 0.3653, 0.4309, 0.456], ["O", 0.3574, 0.7702, 0.659], ["O", 0.4771, 0.7172, 0.7715], ["O", 0.5519, 0.5466, 0.53], ["La", 0.4216, 0.9089, 0.5189], ["O", 0.0377, 0.7738, 0.6367], ["H", 0.6318, 0.1926, 0.2362], ["H", 0.6946, 0.8203, 0.2354], ["H", 0.1166, 0.2451, 0.2942], ["H", 0.2997, 0.155, 0.2061], ["H", 0.24, 0.4493, 0.8765], ["H", 0.7971, 0.4466, 0.8881], ["H", 0.5843, 0.1906, 0.848], ["H", 0.0071, 0.2975, 0.873]]}, "definitions": "The barrier for holes is the channel's valence edge less the insulator's, and that for electrons is the insulator's conduction edge less the channel's. By our own rule, the glass's valence edge passes over one filled level for every 20 anions, which in oxides usually puts it 0.2 to 0.7 eV under the highest, and with nitrogen can put it further. Its conduction edge passes over up to as many empty levels that are spread over fewer than ten atoms.", "run_times": ["r²SCAN and HSE06 on the channel in our DFT code, 2 runs (3 to 12 atoms): 24 to 45 s each on 16 vCPUs (AMD EPYC, Intel Xeon).", "melt, quench and vibrations of the glass with PET-MAD, 6 runs (92 atoms): 1,781 to 1,910 s each on 4 vCPUs (AMD EPYC).", "r²SCAN relaxation of the glass in our DFT code, 6 runs (92 atoms): 167 to 620 s each on 16 vCPUs (AMD EPYC).", "levels of the glass in our DFT code, once with HSE06 and twice with dielectric-dependent PBE0, 6 runs (92 atoms): 241 to 458 s each on 16 vCPUs (AMD EPYC, Intel Xeon).", "melt and quench of the film with PET-MAD, 16 runs (119 atoms): 1,855 to 2,255 s each on 4 vCPUs (AMD EPYC).", "relaxation of the sheet on the film with PET-MAD and D3, 16 runs (155 atoms): 254 to 680 s each on 4 vCPUs (AMD EPYC).", "r²SCAN+rVV10 relaxation of the stack in our DFT code, 15 runs (155 atoms): 105 to 240 s each on 16 vCPUs (AMD EPYC, Intel Xeon).", "r²SCAN+rVV10 relaxation of the stack in our DFT code, with no result as it stopped with an error, 2 runs: 330 to 452 s each on 16 vCPUs (AMD EPYC)."]}